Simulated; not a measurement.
{"material": "TaN on O-terminated diamond(111)", "family": "contacts to diamond", "design": {"semiconductor": "diamond", "face": "(111)", "contact": "TaN", "termination": "O"}, "name": "TaN on O-terminated diamond(111)", "semiconductor": "diamond", "semiconductor_face": "(111)", "contact": "TaN", "contact_structure": "rock salt", "contact_space_group": "Fm-3m", "spin": "none, so any magnetic order is left out", "terminating_element": "O", "segregated_element": null, "method": "Periodic cells of alternating semiconductor and contact, each with two interfaces and its own orientation of the contact, which takes the strain. The learned potential PET-MAD chose each cell's endings and arrangement. Our DFT code then relaxed all but the semiconductor's middle in r²SCAN (PAW, 480 eV). A barrier joins r²SCAN's Fermi level to the bulk's HSE06 band edges through the electrostatic potential in that middle, with spin–orbit coupling in the valence edge. It and the interface energy are means of the cell's two interfaces. The interface energy is against the bulk semiconductor and a bulk supercell of the strained contact that is free to distort, at the chemical potentials given, which are in the middle of any range that is left free, and against the pure element for any added atoms. That supercell has the area in which the cell was searched, and is at least 8 Å thick. The interface energy with no reservoir has each cell at the potentials that favour it least, of those that the two crystals allow. A relaxation has settled once its forces are under 0.12 eV/Å and the next step promises under 0.03 eV, or once they are under 0.35 eV/Å and two steps have gained under 0.03 eV.", "check_against_measurements": {"summary": "This method failed its comparison with measurements on such contacts. Against published hole barriers of 38 contacts on bare or terminated diamond, it was 0.62 eV off (root mean square), and 0.31 eV too high on average. The difference between two contacts or terminations was 0.66 eV off, which ties with the 0.67 eV of predicting none. Compounds and interface energies are unchecked. That comparison came before terminated faces were made to keep their order, and a rerun of most of those cases was no better. The calculated gap is 5.30 eV, against a measured 5.47 (as quoted by Baumann and Nemanich, Journal of Applied Physics 83, 2072, 1998). So these values are this method's, and aren't known to be a real contact's.", "properties": {}}, "notes": ["the interface energy includes the added atoms' binding, against their own gas or crystal, so it can be negative", "every interface is clean and at 0 K; the search lets the outer 3 to 4 Å of each crystal mix, which for a reactive metal can take up most or all of the contact, as that may be only 11 Å thick", "the search is short and can miss the lowest arrangement, and the barriers have no image lowering or band bending", "the k-mesh is shifted to leave out the zone's centre, so states at a band's very edge aren't sampled; a negative barrier means that the Fermi level lies in the band, and its size is rough", "VASP supplied the band edges' small steps from the k-mesh to the true extrema, and the spin–orbit shift", "each face has one terminating atom for each of its outer atoms, and the search favoured arrangements that keep that layer on it under the contact"], "electron_barrier_eV": 3.08, "hole_barrier_eV": 2.22, "hse06_band_gap_eV": 5.3, "interface_energy_J_per_m2": -6.09, "interface_energy_with_no_reservoir_J_per_m2": -5.94, "values_are": "means over the cells", "cells_without_a_result": 0, "barrier_standard_error_eV": 0.37, "barrier_standard_error_is": "from the 0.52 eV by which such a contact's cells usually scatter", "chemical_potentials_against_the_elements_eV": {"C": 0.0, "Ta": -0.96, "N": -0.96}, "cells": [{"contact_face": "(100)", "contact_strains_percent": [-0.8, -4.5], "area_angstrom2": 27.4, "formula": "C110N18O10Ta18", "electron_barrier_eV": 2.82, "hole_barrier_eV": 2.48, "interface_energy_J_per_m2": -6.22, "k_mesh": [6, 4, 1], "largest_force_eV_per_angstrom": 0.275, "relaxation_settled": true, "thickest_mixed_layer_angstrom": 0.0, "contact_atoms": 36, "contact_atoms_over_3.6_angstrom_from_the_semiconductors": 30, "structure_from_the_learned_potential": {"lattice_angstrom": [[0.0, 4.361, 0.0], [-6.294, -2.18, 0.0], [-1.708, 1.455, 39.166]], "species": ["Ta", "Ta", "Ta", "N", "N", "N", "N", "N", "N", "Ta", "Ta", "Ta", "O", "O", "O", "O", "O", "C", "C", "C", "C", "C", "C", "C", "C", "C", "C", "C", "C", "C", "C", "C", "C", "C", "C", "C", "C", "C", "C", "C", "C", "C", "C", "C", "C", "C", "C", "C", "C", "C", "C", "C", "C", "C", "C", "C", "C", "C", "C", "C", "C", "C", "C", "C", "C", "C", "C", "C", "C", "C", "C", "C", "C", "C", "C", "C", "C", "C", "C", "C", "C", "C", "C", "C", "C", "C", "C", "C", "C", "C", "C", "C", "C", "C", "C", "C", "C", "C", "C", "C", "C", "C", "C", "C", "C", "C", "C", "C", "C", "C", "C", "C", "C", "C", "C", "C", "C", "C", "C", "C", "C", "C", "C", "C", "C", "C", "C", "O", "O", "O", "O", "O", "Ta", "Ta", "Ta", "N", "N", "N", "N", "N", "N", "Ta", "Ta", "Ta", "N", "N", "N", "Ta", "Ta", "Ta", "N", "N", "N", "Ta", "Ta", "Ta"], "cartesian_positions_angstrom": [[-4.408, -1.086, -16.251], [-0.221, 3.286, -16.232], [-2.302, 1.085, -16.232], [-2.316, 3.263, -15.977], [-0.208, 1.114, -15.976], [-4.409, 1.097, -15.947], [-4.404, -1.082, -14.117], [-0.228, 3.311, -14.104], [-2.299, 1.069, -14.104], [-4.413, 1.097, -13.499], [-0.173, 1.163, -13.382], [-2.342, 3.207, -13.391], [-3.73, 2.18, -11.962], [-1.26, 2.176, -11.954], [-5.076, -0.006, -11.963], [-6.283, 2.167, -11.874], [-2.535, 0.003, -11.881], [-5.05, 0.004, -10.539], [-3.777, 2.172, -10.539], [-1.264, 2.177, -10.529], [-0.005, 0.008, -10.501], [-2.527, -0.02, -10.509], [-3.785, 0.721, -10.025], [-5.04, -1.451, -10.016], [-0.008, 2.904, -10.013], [-2.523, 2.895, -10.016], [-1.268, 0.724, -10.006], [-3.782, 0.73, -8.474], [-0.001, 2.906, -8.469], [-2.526, 2.898, -8.471], [-5.035, -1.454, -8.466], [-1.26, 0.722, -8.466], [-3.781, -0.725, -7.96], [-5.037, 1.45, -7.956], [-0.004, 1.454, -7.956], [-2.517, 1.449, -7.956], [-1.264, 3.624, -7.955], [0.004, 1.449, -6.419], [-3.78, -0.728, -6.419], [-5.04, 1.457, -6.416], [-1.266, 3.628, -6.415], [-2.521, 1.451, -6.419], [-5.037, 0.001, -5.906], [-3.778, 2.179, -5.903], [-0.008, -0.003, -5.904], [-2.522, -0.001, -5.907], [-1.257, 2.174, -5.907], [-5.035, -0.002, -4.363], [-3.777, 2.183, -4.361], [-0.003, -0.002, -4.363], [-2.519, -0.004, -4.367], [-1.259, 2.178, -4.366], [-5.039, -1.456, -3.852], [-2.515, 2.905, -3.851], [-3.776, 0.727, -3.852], [-0.001, 2.905, -3.853], [-1.262, 0.724, -3.852], [-5.036, -1.454, -2.313], [-2.518, 2.907, -2.313], [-3.777, 0.727, -2.313], [0.0, 2.907, -2.313], [-1.259, 0.727, -2.313], [-3.777, -0.727, -1.799], [-1.259, 3.634, -1.799], [-2.518, 1.454, -1.799], [-5.036, 1.454, -1.799], [0.0, 1.454, -1.799], [-3.777, -0.727, -0.257], [-1.259, 3.634, -0.257], [-2.518, 1.454, -0.257], [-5.036, 1.454, -0.257], [0.0, 1.454, -0.257], [-2.518, 0.0, 0.257], [0.0, 4.361, 0.257], [-1.259, 2.18, 0.257], [-3.777, 2.18, 0.257], [-5.036, 0.0, 0.257], [-2.518, 0.0, 1.799], [0.0, 4.361, 1.799], [-1.259, 2.18, 1.799], [-3.777, 2.18, 1.799], [-5.036, 0.0, 1.799], [-1.259, 0.727, 2.313], [-5.036, -1.454, 2.313], [0.0, 2.907, 2.313], [-2.518, 2.907, 2.313], [-3.777, 0.727, 2.313], [-1.258, 0.729, 3.851], [-5.03, -1.455, 3.851], [-0.005, 2.902, 3.85], [-2.514, 2.906, 3.856], [-3.781, 0.727, 3.852], [-2.519, 1.45, 4.366], [-1.257, 3.637, 4.365], [0.004, 1.45, 4.365], [-5.042, 1.451, 4.366], [-3.774, -0.726, 4.365], [0.003, 1.453, 5.906], [-1.263, 3.626, 5.906], [-2.521, 1.46, 5.906], [-5.041, 1.45, 5.908], [-3.768, -0.731, 5.906], [-3.782, 2.177, 6.42], [-6.301, -2.181, 6.417], [-2.514, 0.005, 6.416], [-5.029, -0.005, 6.42], [-1.258, 2.173, 6.424], [-6.295, 2.181, 7.954], [-3.774, 2.177, 7.957], [-5.037, -0.001, 7.959], [-2.521, -0.003, 7.956], [-1.26, 2.18, 7.965], [-6.294, 0.735, 8.471], [-5.035, -1.459, 8.467], [-2.514, 2.905, 8.478], [-1.265, 0.721, 8.474], [-3.778, 0.725, 8.471], [-5.033, -1.452, 10.008], [-6.297, 0.735, 10.016], [-3.781, 0.716, 10.015], [-1.263, 0.731, 10.028], [-2.511, 2.897, 10.026], [0.0, 1.47, 10.51], [-3.767, -0.744, 10.511], [-5.034, 1.453, 10.529], [-2.532, 1.44, 10.542], [-1.253, 3.642, 10.544], [-6.303, -0.738, 11.883], [-3.765, -0.722, 11.886], [-5.038, 1.452, 11.958], [-2.564, 1.453, 11.966], [-1.208, 3.637, 11.969], [-6.141, 0.421, 13.392], [-3.973, 2.467, 13.392], [-1.919, 0.348, 13.503], [-6.1, -1.795, 14.112], [-4.026, 0.322, 14.111], [-1.912, 2.534, 14.124], [-1.918, 0.355, 15.965], [-4.01, 2.521, 15.996], [-6.117, 0.371, 15.99], [-6.105, -1.815, 16.242], [-4.024, 0.344, 16.242], [-1.916, 2.534, 16.261], [-1.92, 2.536, 18.64], [-6.115, -1.826, 18.648], [-4.016, 0.372, 18.637], [-4.016, 2.549, 18.297], [-1.917, 0.355, 18.285], [-6.115, 0.354, 18.295], [-1.92, 0.352, 20.529], [-6.116, 0.357, 20.536], [-4.019, 2.552, 20.54], [-4.018, 0.368, 20.883], [-1.919, 2.533, 20.884], [-6.117, -1.824, 20.894]]}, "structure_relaxed_in_r2scan": {"lattice_angstrom": [[0.0, 4.361, 0.0], [-6.294, -2.18, 0.0], [-1.701, 1.469, 39.132]], "species": ["Ta", "Ta", "Ta", "N", "N", "N", "N", "N", "N", "Ta", "Ta", "Ta", "O", "O", "O", "O", "O", "C", "C", "C", "C", "C", "C", "C", "C", "C", "C", "C", "C", "C", "C", "C", "C", "C", "C", "C", "C", "C", "C", "C", "C", "C", "C", "C", "C", "C", "C", "C", "C", "C", "C", "C", "C", "C", "C", "C", "C", "C", "C", "C", "C", "C", "C", "C", "C", "C", "C", "C", "C", "C", "C", "C", "C", "C", "C", "C", "C", "C", "C", "C", "C", "C", "C", "C", "C", "C", "C", "C", "C", "C", "C", "C", "C", "C", "C", "C", "C", "C", "C", "C", "C", "C", "C", "C", "C", "C", "C", "C", "C", "C", "C", "C", "C", "C", "C", "C", "C", "C", "C", "C", "C", "C", "C", "C", "C", "C", "C", "O", "O", "O", "O", "O", "Ta", "Ta", "Ta", "N", "N", "N", "N", "N", "N", "Ta", "Ta", "Ta", "N", "N", "N", "Ta", "Ta", "Ta", "N", "N", "N", "Ta", "Ta", "Ta"], "cartesian_positions_angstrom": [[-4.392, -1.098, -16.218], [-0.202, 3.261, -16.199], [-2.287, 1.084, -16.204], [-2.298, 3.263, -15.793], [-0.192, 1.08, -15.798], [-4.391, 1.082, -15.793], [-4.398, -1.099, -14.071], [-0.204, 3.27, -14.06], [-2.279, 1.072, -14.064], [-4.384, 1.076, -13.505], [-0.167, 1.155, -13.424], [-2.329, 3.188, -13.429], [-3.728, 2.184, -11.958], [-1.258, 2.181, -11.956], [-5.079, 0.002, -11.956], [-6.284, 2.185, -11.886], [-2.537, -0.006, -11.894], [-5.044, 0.009, -10.55], [-3.767, 2.173, -10.552], [-1.259, 2.181, -10.544], [0.001, 0.015, -10.521], [-2.521, -0.017, -10.526], [-3.779, 0.725, -10.029], [-5.03, -1.448, -10.027], [-0.003, 2.912, -10.022], [-2.516, 2.898, -10.02], [-1.261, 0.729, -10.014], [-3.781, 0.727, -8.482], [-0.0, 2.907, -8.48], [-2.518, 2.901, -8.477], [-5.03, -1.449, -8.482], [-1.26, 0.728, -8.476], [-3.776, -0.726, -7.965], [-5.036, 1.456, -7.967], [0.001, 1.455, -7.965], [-2.518, 1.451, -7.963], [-1.259, 3.632, -7.966], [0.001, 1.453, -6.424], [-3.776, -0.728, -6.423], [-5.036, 1.454, -6.425], [-1.262, 3.635, -6.424], [-2.517, 1.454, -6.423], [-5.035, 0.0, -5.911], [-3.776, 2.179, -5.91], [-0.001, -0.001, -5.91], [-2.519, 0.002, -5.909], [-1.257, 2.182, -5.909], [-5.033, 0.0, -4.369], [-3.777, 2.181, -4.369], [0.001, -0.0, -4.368], [-2.517, 0.001, -4.368], [-1.258, 2.181, -4.367], [-5.035, -1.453, -3.854], [-2.518, 2.908, -3.854], [-3.775, 0.728, -3.854], [0.002, 2.907, -3.854], [-1.257, 0.727, -3.854], [-5.036, -1.454, -2.313], [-2.518, 2.907, -2.313], [-3.777, 0.727, -2.313], [0.0, 2.907, -2.313], [-1.259, 0.727, -2.313], [-3.777, -0.727, -1.799], [-1.259, 3.634, -1.799], [-2.518, 1.454, -1.799], [-5.036, 1.454, -1.799], [0.0, 1.454, -1.799], [-3.777, -0.727, -0.257], [-1.259, 3.634, -0.257], [-2.518, 1.454, -0.257], [-5.036, 1.454, -0.257], [0.0, 1.454, -0.257], [-2.518, 0.0, 0.257], [0.0, 4.361, 0.257], [-1.259, 2.18, 0.257], [-3.777, 2.18, 0.257], [-5.036, 0.0, 0.257], [-2.518, 0.0, 1.799], [0.0, 4.361, 1.799], [-1.259, 2.18, 1.799], [-3.777, 2.18, 1.799], [-5.036, 0.0, 1.799], [-1.259, 0.727, 2.313], [-5.036, -1.454, 2.313], [0.0, 2.907, 2.313], [-2.518, 2.907, 2.313], [-3.777, 0.727, 2.313], [-1.259, 0.728, 3.854], [-5.034, -1.453, 3.854], [-0.001, 2.903, 3.855], [-2.516, 2.904, 3.854], [-3.778, 0.726, 3.854], [-2.519, 1.451, 4.37], [-1.259, 3.634, 4.366], [0.001, 1.451, 4.371], [-5.037, 1.454, 4.367], [-3.774, -0.728, 4.368], [0.004, 1.455, 5.912], [-1.262, 3.63, 5.908], [-2.518, 1.458, 5.912], [-5.043, 1.453, 5.909], [-3.772, -0.731, 5.91], [-3.781, 2.176, 6.424], [-6.301, -2.179, 6.423], [-2.516, 0.003, 6.423], [-5.03, -0.0, 6.423], [-1.255, 2.178, 6.425], [-6.298, 2.185, 7.964], [-3.774, 2.178, 7.965], [-5.036, -0.003, 7.965], [-2.52, 0.0, 7.965], [-1.259, 2.184, 7.967], [-6.292, 0.734, 8.475], [-5.035, -1.459, 8.477], [-2.514, 2.906, 8.484], [-1.265, 0.73, 8.481], [-3.779, 0.725, 8.482], [-5.039, -1.459, 10.015], [-6.295, 0.736, 10.017], [-3.779, 0.722, 10.024], [-1.258, 0.729, 10.028], [-2.512, 2.901, 10.03], [-0.001, 1.473, 10.526], [-3.777, -0.743, 10.521], [-5.037, 1.45, 10.544], [-2.524, 1.443, 10.55], [-1.25, 3.642, 10.553], [-6.309, -0.72, 11.892], [-3.764, -0.733, 11.888], [-5.037, 1.452, 11.957], [-2.56, 1.452, 11.955], [-1.212, 3.629, 11.961], [-6.126, 0.447, 13.425], [-3.962, 2.478, 13.425], [-1.892, 0.37, 13.508], [-6.077, -1.799, 14.064], [-4.003, 0.36, 14.06], [-1.9, 2.55, 14.071], [-1.896, 0.37, 15.795], [-3.989, 2.552, 15.798], [-6.097, 0.369, 15.793], [-6.085, -1.812, 16.203], [-4.001, 0.371, 16.202], [-1.896, 2.55, 16.218], [-1.897, 2.55, 18.659], [-6.093, -1.81, 18.662], [-3.994, 0.369, 18.659], [-3.996, 2.548, 18.232], [-1.896, 0.37, 18.229], [-6.092, 0.372, 18.231], [-1.896, 0.371, 20.471], [-6.092, 0.37, 20.474], [-3.995, 2.549, 20.474], [-3.993, 0.367, 20.901], [-1.897, 2.552, 20.902], [-6.093, -1.811, 20.902]]}}, {"contact_face": "(100)", "contact_strains_percent": [3.1, -0.8], "area_angstrom2": 49.4, "formula": "C198N35O18Ta33", "electron_barrier_eV": 3.34, "hole_barrier_eV": 1.95, "interface_energy_J_per_m2": -5.97, "k_mesh": [6, 2, 1], "largest_force_eV_per_angstrom": 0.213, "relaxation_settled": true, "thickest_mixed_layer_angstrom": 0.0, "contact_atoms": 68, "contact_atoms_over_3.6_angstrom_from_the_semiconductors": 60, "structure_from_the_learned_potential": {"lattice_angstrom": [[0.0, 4.361, 0.0], [-11.33, -2.18, 0.0], [-0.026, -0.716, 41.198]], "species": ["N", "N", "N", "N", "N", "Ta", "Ta", "Ta", "Ta", "Ta", "N", "N", "N", "N", "N", "Ta", "Ta", "Ta", "Ta", "O", "O", "O", "O", "O", "O", "O", "O", "O", "C", "C", "C", "C", "C", "C", "C", "C", "C", "C", "C", "C", "C", "C", "C", "C", "C", "C", "C", "C", "C", "C", "C", "C", "C", "C", "C", "C", "C", "C", "C", "C", "C", "C", "C", "C", "C", "C", "C", "C", "C", "C", "C", "C", "C", "C", "C", "C", "C", "C", "C", "C", "C", "C", "C", "C", "C", "C", "C", "C", "C", "C", "C", "C", "C", "C", "C", "C", "C", "C", "C", "C", "C", "C", "C", "C", "C", "C", "C", "C", "C", "C", "C", "C", "C", "C", "C", "C", "C", "C", "C", "C", "C", "C", "C", "C", "C", "C", "C", "C", "C", "C", "C", "C", "C", "C", "C", "C", "C", "C", "C", "C", "C", "C", "C", "C", "C", "C", "C", "C", "C", "C", "C", "C", "C", "C", "C", "C", "C", "C", "C", "C", "C", "C", "C", "C", "C", "C", "C", "C", "C", "C", "C", "C", "C", "C", "C", "C", "C", "C", "C", "C", "C", "C", "C", "C", "C", "C", "C", "C", "C", "C", "C", "C", "C", "C", "C", "C", "C", "C", "C", "C", "C", "C", "C", "C", "C", "C", "C", "C", "C", "C", "C", "C", "C", "C", "C", "C", "C", "C", "C", "C", "C", "C", "C", "C", "C", "C", "O", "O", "O", "O", "O", "O", "O", "O", "O", "Ta", "Ta", "Ta", "Ta", "N", "N", "N", "N", "N", "Ta", "Ta", "Ta", "Ta", "Ta", "N", "N", "N", "N", "N", "N", "N", "N", "N", "N", "Ta", "Ta", "Ta", "Ta", "Ta", "N", "N", "N", "N", "N", "Ta", "Ta", "Ta", "Ta", "Ta", "N", "N", "N", "N", "N", "Ta", "Ta", "Ta", "Ta", "Ta"], "cartesian_positions_angstrom": [[-7.644, -1.118, -16.271], [-0.87, 1.139, -16.247], [-5.493, 1.034, -16.221], [-10.037, 1.099, -16.273], [-3.138, 3.236, -16.199], [-3.215, 1.04, -16.2], [-7.838, 1.066, -16.167], [-9.861, -1.078, -16.154], [-0.92, 3.311, -16.097], [-5.34, 3.238, -16.114], [-5.749, 3.099, -14.181], [-0.577, 3.435, -14.18], [-3.157, 1.077, -14.176], [-7.981, 1.055, -14.157], [-9.687, -1.072, -14.156], [-7.664, -1.153, -13.369], [-9.977, 1.166, -13.354], [-1.461, 0.721, -13.193], [-4.861, 1.471, -13.193], [-11.297, 2.162, -11.954], [-8.817, 2.177, -11.956], [-6.338, 2.208, -11.952], [-5.032, 0.056, -11.929], [-1.27, 2.122, -11.923], [-3.78, 2.235, -11.904], [-2.516, -0.068, -11.9], [-7.548, 0.003, -11.894], [-10.083, -0.002, -11.886], [-11.314, 2.166, -10.539], [-5.04, 0.008, -10.532], [-8.819, 2.176, -10.53], [-6.313, 2.184, -10.538], [-1.264, 2.156, -10.525], [-3.779, 2.19, -10.504], [-7.555, -0.007, -10.509], [-2.505, -0.013, -10.505], [-10.074, 0.01, -10.502], [-5.044, 2.908, -10.015], [-3.777, 0.724, -10.017], [-10.071, -1.451, -10.016], [-0.008, 2.898, -10.006], [-7.563, -1.458, -10.017], [-6.298, 0.729, -10.009], [-1.247, 0.71, -10.007], [-2.516, 2.901, -9.998], [-8.812, 0.725, -10.002], [-3.77, 0.723, -8.475], [-5.045, 2.896, -8.472], [-2.525, 2.898, -8.466], [0.005, 2.908, -8.465], [-1.255, 0.712, -8.465], [-10.077, -1.449, -8.473], [-7.546, 2.91, -8.474], [-6.3, 0.732, -8.472], [-8.812, 0.725, -8.464], [-6.289, -0.722, -7.956], [-5.034, 1.44, -7.963], [-3.787, -0.731, -7.956], [-0.007, 1.453, -7.953], [-8.811, -0.734, -7.962], [-10.066, 1.461, -7.951], [-1.262, 3.619, -7.955], [-2.515, 1.448, -7.952], [-7.557, 1.46, -7.957], [-6.294, -0.724, -6.417], [-3.776, -0.728, -6.414], [-5.038, 1.452, -6.425], [-2.523, 1.448, -6.413], [-7.557, 1.461, -6.419], [-1.258, 3.632, -6.418], [-10.071, 1.457, -6.411], [0.003, 1.452, -6.413], [-8.813, -0.72, -6.421], [-5.034, -0.002, -5.906], [-8.813, 2.189, -5.907], [-2.515, -0.006, -5.901], [-3.783, 2.179, -5.904], [-7.553, 0.005, -5.913], [-6.294, 2.182, -5.902], [-11.334, 2.178, -5.898], [-1.262, 2.177, -5.906], [-10.07, 0.002, -5.904], [-2.52, 0.008, -4.361], [-5.042, 0.003, -4.365], [-1.262, 2.183, -4.365], [0.005, -0.001, -4.358], [-3.774, 2.182, -4.366], [-8.813, 2.179, -4.368], [-6.3, 2.191, -4.359], [-7.553, 0.007, -4.372], [-10.072, -0.003, -4.368], [-5.032, 2.908, -3.855], [-2.521, 2.912, -3.854], [-3.783, 0.73, -3.852], [0.001, 2.903, -3.853], [-1.255, 0.73, -3.852], [-8.815, 0.725, -3.852], [-10.066, -1.453, -3.849], [-6.298, 0.735, -3.851], [-7.562, -1.446, -3.853], [-5.036, 2.907, -2.313], [-2.518, 2.907, -2.313], [-3.777, 0.727, -2.313], [0.0, 2.907, -2.313], [-1.259, 0.727, -2.313], [-8.812, 0.727, -2.313], [-10.071, -1.454, -2.313], [-6.294, 0.727, -2.313], [-7.553, -1.454, -2.313], [-3.777, -0.727, -1.799], [-1.259, 3.634, -1.799], [-2.518, 1.454, -1.799], [-10.071, 1.454, -1.799], [0.0, 1.454, -1.799], [-7.553, 1.454, -1.799], [-8.812, -0.727, -1.799], [-5.036, 1.454, -1.799], [-6.294, -0.727, -1.799], [-3.777, -0.727, -0.257], [-1.259, 3.634, -0.257], [-2.518, 1.454, -0.257], [-10.071, 1.454, -0.257], [0.0, 1.454, -0.257], [-7.553, 1.454, -0.257], [-8.812, -0.727, -0.257], [-5.036, 1.454, -0.257], [-6.294, -0.727, -0.257], [-2.518, 0.0, 0.257], [0.0, 4.361, 0.257], [-1.259, 2.18, 0.257], [-8.812, 2.18, 0.257], [-10.071, 0.0, 0.257], [-6.294, 2.18, 0.257], [-7.553, 0.0, 0.257], [-3.777, 2.18, 0.257], [-5.036, 0.0, 0.257], [-2.518, 0.0, 1.799], [0.0, 4.361, 1.799], [-1.259, 2.18, 1.799], [-8.812, 2.18, 1.799], [-10.071, 0.0, 1.799], [-6.294, 2.18, 1.799], [-7.553, 0.0, 1.799], [-3.777, 2.18, 1.799], [-5.036, 0.0, 1.799], [-1.259, 0.727, 2.313], [-10.071, -1.454, 2.313], [0.0, 2.907, 2.313], [-7.553, -1.454, 2.313], [-8.812, 0.727, 2.313], [-5.036, 2.907, 2.313], [-6.294, 0.727, 2.313], [-2.518, 2.907, 2.313], [-3.777, 0.727, 2.313], [-1.264, 0.724, 3.851], [-10.07, -1.46, 3.85], [0.002, 2.906, 3.85], [-7.549, -1.451, 3.851], [-8.813, 0.722, 3.853], [-5.04, 2.907, 3.852], [-6.296, 0.736, 3.851], [-2.519, 2.915, 3.854], [-3.773, 0.728, 3.854], [-8.812, -0.731, 4.367], [-6.293, -0.718, 4.367], [-11.33, -0.729, 4.365], [-10.07, 1.448, 4.368], [-7.558, 1.456, 4.362], [-2.516, 1.462, 4.367], [-5.034, 1.455, 4.369], [-1.254, 3.631, 4.364], [-3.782, -0.727, 4.363], [-8.814, -0.729, 5.906], [-0.004, 1.448, 5.905], [-6.296, -0.728, 5.91], [-10.068, 1.451, 5.908], [-7.554, 1.449, 5.901], [-2.513, 1.453, 5.906], [-3.777, 3.637, 5.906], [-1.256, 3.641, 5.907], [-5.038, 1.452, 5.91], [-7.557, -0.002, 6.42], [-10.075, -0.004, 6.418], [-8.808, 2.178, 6.42], [0.006, -0.002, 6.424], [-5.037, -0.002, 6.424], [-6.3, 2.177, 6.421], [-2.517, 0.002, 6.425], [-1.257, 2.186, 6.416], [-3.776, 2.18, 6.416], [-7.553, -0.007, 7.958], [-10.064, -0.005, 7.959], [-11.33, 2.177, 7.962], [-1.257, 2.191, 7.955], [-8.811, 2.177, 7.958], [-2.514, -0.002, 7.962], [-6.292, 2.177, 7.961], [-5.038, -0.0, 7.964], [-3.783, 2.178, 7.958], [-1.252, 0.737, 8.47], [-8.807, 0.725, 8.472], [-2.521, 2.907, 8.471], [-7.554, -1.457, 8.475], [-3.772, 0.723, 8.472], [-6.297, 0.722, 8.477], [-11.325, 0.724, 8.473], [-5.04, 2.906, 8.482], [-10.068, -1.459, 8.477], [-2.518, 2.911, 10.004], [-1.242, 0.73, 10.013], [-8.808, 0.73, 10.012], [-3.771, 0.721, 10.013], [-6.294, 0.722, 10.016], [-11.328, 0.726, 10.013], [-7.555, -1.446, 10.018], [-10.065, -1.454, 10.017], [-5.044, 2.901, 10.025], [-3.782, 3.621, 10.513], [-7.547, 1.465, 10.511], [-10.073, 1.45, 10.51], [-2.501, 1.461, 10.504], [-5.031, 1.436, 10.534], [-1.258, 3.645, 10.534], [-6.308, -0.731, 10.548], [-8.815, -0.725, 10.535], [-11.311, -0.723, 10.54], [-7.55, 1.438, 11.897], [-10.075, 1.455, 11.895], [-3.784, 3.58, 11.911], [-2.506, 1.512, 11.902], [-5.029, 1.392, 11.932], [-1.268, 3.677, 11.935], [-6.334, -0.754, 11.964], [-11.292, -0.715, 11.956], [-8.807, -0.73, 11.962], [-4.86, -0.013, 13.204], [-1.458, 0.726, 13.202], [-9.984, 0.282, 13.361], [-7.664, 2.6, 13.368], [-7.97, 0.384, 14.155], [-9.675, 2.514, 14.156], [-3.154, 0.35, 14.181], [-5.74, 2.703, 14.183], [-0.58, 2.367, 14.178], [-0.973, 2.518, 16.104], [-5.361, 2.591, 16.112], [-7.818, 0.384, 16.157], [-9.83, -1.839, 16.159], [-3.158, 0.307, 16.213], [-3.163, 2.502, 16.198], [-7.624, 2.562, 16.267], [-0.848, 0.308, 16.22], [-5.469, 0.415, 16.233], [-10.025, 0.34, 16.268], [-10.137, -1.854, 18.427], [-7.518, 0.329, 18.433], [-3.167, 0.565, 18.446], [-0.833, 2.478, 18.359], [-5.487, 2.497, 18.397], [-1.039, 0.282, 18.394], [-9.798, 0.326, 18.444], [-5.29, 0.306, 18.401], [-3.156, 2.714, 18.426], [-7.854, 2.509, 18.444], [-10.164, 0.478, 20.596], [-7.511, 2.655, 20.6], [-3.173, 2.392, 20.601], [-0.82, 0.514, 20.579], [-5.515, 0.5, 20.605], [-1.037, 2.688, 20.572], [-9.826, -1.711, 20.59], [-5.305, 2.678, 20.614], [-3.164, 0.257, 20.617], [-7.842, 0.466, 20.598], [-10.156, -1.85, 22.755], [-7.538, 0.327, 22.764], [-3.167, 0.573, 22.778], [-0.871, 2.508, 22.787], [-5.528, 2.478, 22.826], [-1.04, 0.312, 22.763], [-9.818, 0.331, 22.745], [-5.301, 0.289, 22.808], [-3.211, 2.721, 22.777], [-7.877, 2.508, 22.752]]}, "structure_relaxed_in_r2scan": {"lattice_angstrom": [[0.0, 4.361, 0.0], [-11.33, -2.18, 0.0], [-0.015, -0.716, 41.07]], "species": ["N", "N", "N", "N", "N", "Ta", "Ta", "Ta", "Ta", "Ta", "N", "N", "N", "N", "N", "Ta", "Ta", "Ta", "Ta", "O", "O", "O", "O", "O", "O", "O", "O", "O", "C", "C", "C", "C", "C", "C", "C", "C", "C", "C", "C", "C", "C", "C", "C", "C", "C", "C", "C", "C", "C", "C", "C", "C", "C", "C", "C", "C", "C", "C", "C", "C", "C", "C", "C", "C", "C", "C", "C", "C", "C", "C", "C", "C", "C", "C", "C", "C", "C", "C", "C", "C", "C", "C", "C", "C", "C", "C", "C", "C", "C", "C", "C", "C", "C", "C", "C", "C", "C", "C", "C", "C", "C", "C", "C", "C", "C", "C", "C", "C", "C", "C", "C", "C", "C", "C", "C", "C", "C", "C", "C", "C", "C", "C", "C", "C", "C", "C", "C", "C", "C", "C", "C", "C", "C", "C", "C", "C", "C", "C", "C", "C", "C", "C", "C", "C", "C", "C", "C", "C", "C", "C", "C", "C", "C", "C", "C", "C", "C", "C", "C", "C", "C", "C", "C", "C", "C", "C", "C", "C", "C", "C", "C", "C", "C", "C", "C", "C", "C", "C", "C", "C", "C", "C", "C", "C", "C", "C", "C", "C", "C", "C", "C", "C", "C", "C", "C", "C", "C", "C", "C", "C", "C", "C", "C", "C", "C", "C", "C", "C", "C", "C", "C", "C", "C", "C", "C", "C", "C", "C", "C", "C", "C", "C", "C", "C", "C", "C", "O", "O", "O", "O", "O", "O", "O", "O", "O", "Ta", "Ta", "Ta", "Ta", "N", "N", "N", "N", "N", "Ta", "Ta", "Ta", "Ta", "Ta", "N", "N", "N", "N", "N", "N", "N", "N", "N", "N", "Ta", "Ta", "Ta", "Ta", "Ta", "N", "N", "N", "N", "N", "Ta", "Ta", "Ta", "Ta", "Ta", "N", "N", "N", "N", "N", "Ta", "Ta", "Ta", "Ta", "Ta"], "cartesian_positions_angstrom": [[-7.602, -1.094, -16.206], [-0.85, 1.157, -16.138], [-5.45, 1.048, -16.129], [-10.036, 1.107, -16.207], [-3.152, 3.222, -16.123], [-3.149, 1.055, -16.21], [-7.812, 1.089, -16.181], [-9.829, -1.074, -16.176], [-1.012, 3.337, -16.128], [-5.287, 3.261, -16.115], [-5.727, 3.123, -14.158], [-0.579, 3.437, -14.159], [-3.155, 1.074, -14.169], [-7.974, 1.09, -14.154], [-9.664, -1.076, -14.154], [-7.64, -1.165, -13.378], [-9.997, 1.176, -13.368], [-1.445, 0.745, -13.228], [-4.861, 1.44, -13.218], [-11.296, 2.168, -11.955], [-8.807, 2.182, -11.961], [-6.332, 2.2, -11.956], [-5.017, 0.059, -11.921], [-1.277, 2.122, -11.921], [-3.789, 2.234, -11.923], [-2.498, -0.056, -11.918], [-7.545, -0.003, -11.898], [-10.075, 0.008, -11.895], [-11.314, 2.176, -10.55], [-5.035, 0.02, -10.54], [-8.811, 2.182, -10.55], [-6.312, 2.184, -10.553], [-1.256, 2.164, -10.54], [-3.788, 2.192, -10.532], [-7.553, -0.012, -10.526], [-2.502, -0.008, -10.53], [-10.071, 0.009, -10.523], [-5.045, 2.917, -10.033], [-3.773, 0.731, -10.022], [-10.066, -1.454, -10.026], [0.001, 2.907, -10.019], [-7.557, -1.458, -10.02], [-6.298, 0.732, -10.02], [-1.249, 0.721, -10.018], [-2.518, 2.902, -10.022], [-8.81, 0.73, -10.019], [-3.772, 0.73, -8.48], [-5.041, 2.908, -8.486], [-2.517, 2.908, -8.48], [0.004, 2.907, -8.478], [-1.254, 0.719, -8.479], [-10.07, -1.451, -8.481], [-7.553, 2.899, -8.478], [-6.296, 0.729, -8.48], [-8.813, 0.726, -8.478], [-6.295, -0.726, -7.967], [-5.035, 1.454, -7.968], [-3.78, -0.726, -7.97], [-0.001, 1.452, -7.965], [-8.809, -0.73, -7.965], [-10.068, 1.458, -7.964], [-1.254, 3.629, -7.962], [-2.513, 1.455, -7.966], [-7.556, 1.45, -7.961], [-6.296, -0.728, -6.424], [-3.778, -0.726, -6.427], [-5.034, 1.456, -6.426], [-2.516, 1.454, -6.425], [-7.552, 1.452, -6.422], [-1.26, 3.635, -6.422], [-10.071, 1.456, -6.423], [0.002, 1.455, -6.423], [-8.812, -0.727, -6.423], [-5.036, 0.001, -5.913], [-8.811, 2.18, -5.909], [-2.52, 0.001, -5.91], [-3.776, 2.182, -5.911], [-7.553, -0.001, -5.908], [-6.294, 2.18, -5.91], [-11.33, 2.182, -5.909], [-1.258, 2.181, -5.911], [-10.07, 0.002, -5.908], [-2.519, 0.003, -4.368], [-5.037, 0.002, -4.371], [-1.261, 2.181, -4.37], [-0.001, 0.002, -4.368], [-3.776, 2.182, -4.369], [-8.814, 2.181, -4.368], [-6.294, 2.183, -4.368], [-7.553, 0.001, -4.367], [-10.073, 0.003, -4.366], [-5.035, 2.909, -3.855], [-2.518, 2.91, -3.854], [-3.779, 0.728, -3.855], [-0.003, 2.909, -3.854], [-1.26, 0.729, -3.854], [-8.812, 0.728, -3.854], [-10.072, -1.451, -3.854], [-6.294, 0.729, -3.854], [-7.554, -1.453, -3.854], [-5.036, 2.907, -2.313], [-2.518, 2.907, -2.313], [-3.777, 0.727, -2.313], [0.0, 2.907, -2.313], [-1.259, 0.727, -2.313], [-8.812, 0.727, -2.313], [-10.071, -1.454, -2.313], [-6.294, 0.727, -2.313], [-7.553, -1.454, -2.313], [-3.777, -0.727, -1.799], [-1.259, 3.634, -1.799], [-2.518, 1.454, -1.799], [-10.071, 1.454, -1.799], [0.0, 1.454, -1.799], [-7.553, 1.454, -1.799], [-8.812, -0.727, -1.799], [-5.036, 1.454, -1.799], [-6.294, -0.727, -1.799], [-3.777, -0.727, -0.257], [-1.259, 3.634, -0.257], [-2.518, 1.454, -0.257], [-10.071, 1.454, -0.257], [0.0, 1.454, -0.257], [-7.553, 1.454, -0.257], [-8.812, -0.727, -0.257], [-5.036, 1.454, -0.257], [-6.294, -0.727, -0.257], [-2.518, 0.0, 0.257], [0.0, 4.361, 0.257], [-1.259, 2.18, 0.257], [-8.812, 2.18, 0.257], [-10.071, 0.0, 0.257], [-6.294, 2.18, 0.257], [-7.553, 0.0, 0.257], [-3.777, 2.18, 0.257], [-5.036, 0.0, 0.257], [-2.518, 0.0, 1.799], [0.0, 4.361, 1.799], [-1.259, 2.18, 1.799], [-8.812, 2.18, 1.799], [-10.071, 0.0, 1.799], [-6.294, 2.18, 1.799], [-7.553, 0.0, 1.799], [-3.777, 2.18, 1.799], [-5.036, 0.0, 1.799], [-1.259, 0.727, 2.313], [-10.071, -1.454, 2.313], [0.0, 2.907, 2.313], [-7.553, -1.454, 2.313], [-8.812, 0.727, 2.313], [-5.036, 2.907, 2.313], [-6.294, 0.727, 2.313], [-2.518, 2.907, 2.313], [-3.777, 0.727, 2.313], [-1.258, 0.726, 3.854], [-10.071, -1.45, 3.854], [-0.0, 2.909, 3.854], [-7.552, -1.454, 3.854], [-8.812, 0.726, 3.854], [-5.035, 2.908, 3.855], [-6.295, 0.728, 3.854], [-2.518, 2.906, 3.855], [-3.779, 0.727, 3.854], [-8.811, -0.727, 4.369], [-6.294, -0.726, 4.367], [-11.331, -0.725, 4.369], [-10.07, 1.456, 4.366], [-7.554, 1.454, 4.37], [-2.518, 1.452, 4.368], [-5.037, 1.454, 4.37], [-1.26, 3.634, 4.37], [-3.776, -0.726, 4.369], [-8.81, -0.728, 5.911], [0.0, 1.457, 5.91], [-6.293, -0.728, 5.908], [-10.072, 1.452, 5.908], [-7.554, 1.455, 5.911], [-2.519, 1.452, 5.909], [-3.778, 3.63, 5.91], [-1.258, 3.636, 5.912], [-5.037, 1.454, 5.912], [-7.551, 0.0, 6.422], [-10.069, -0.0, 6.425], [-8.814, 2.179, 6.425], [0.002, 0.003, 6.423], [-5.034, -0.001, 6.425], [-6.295, 2.181, 6.427], [-2.519, -0.001, 6.423], [-1.261, 2.182, 6.422], [-3.777, 2.177, 6.428], [-7.555, -0.001, 7.961], [-10.07, -0.002, 7.967], [-11.33, 2.18, 7.965], [-1.258, 2.185, 7.962], [-8.814, 2.182, 7.967], [-2.511, 0.001, 7.965], [-6.296, 2.179, 7.969], [-5.037, -0.002, 7.968], [-3.779, 2.175, 7.97], [-1.252, 0.735, 8.479], [-8.811, 0.726, 8.478], [-2.519, 2.909, 8.479], [-7.556, -1.45, 8.479], [-3.772, 0.719, 8.481], [-6.297, 0.722, 8.48], [-11.33, 0.726, 8.481], [-5.04, 2.903, 8.484], [-10.072, -1.454, 8.483], [-2.516, 2.913, 10.021], [-1.25, 0.736, 10.019], [-8.811, 0.723, 10.019], [-3.771, 0.722, 10.023], [-6.297, 0.726, 10.021], [-11.331, 0.728, 10.022], [-7.557, -1.449, 10.021], [-10.067, -1.451, 10.028], [-5.046, 2.898, 10.03], [-3.788, 3.621, 10.529], [-7.554, 1.465, 10.526], [-10.072, 1.446, 10.524], [-2.503, 1.463, 10.534], [-5.032, 1.435, 10.54], [-1.257, 3.654, 10.541], [-6.312, -0.728, 10.553], [-8.81, -0.728, 10.552], [-11.315, -0.722, 10.553], [-7.544, 1.458, 11.898], [-10.075, 1.446, 11.896], [-3.785, 3.578, 11.918], [-2.499, 1.509, 11.924], [-5.015, 1.395, 11.923], [-1.277, 3.694, 11.922], [-6.33, -0.746, 11.956], [-11.296, -0.713, 11.958], [-8.806, -0.727, 11.963], [-4.851, 0.01, 13.215], [-1.446, 0.707, 13.232], [-9.994, 0.281, 13.371], [-7.64, 2.619, 13.378], [-7.976, 0.379, 14.156], [-9.667, 2.543, 14.155], [-3.148, 0.342, 14.172], [-5.727, 2.71, 14.162], [-0.583, 2.393, 14.158], [-1.024, 2.537, 16.111], [-5.292, 2.606, 16.12], [-7.814, 0.383, 16.184], [-9.831, -1.819, 16.182], [-3.156, 0.325, 16.226], [-3.158, 2.487, 16.104], [-7.605, 2.567, 16.207], [-0.855, 0.324, 16.141], [-5.458, 0.42, 16.153], [-10.041, 0.355, 16.206], [-10.176, -1.818, 18.399], [-7.473, 0.381, 18.407], [-3.167, 0.7, 18.471], [-0.822, 2.516, 18.338], [-5.494, 2.529, 18.355], [-1.093, 0.322, 18.297], [-9.756, 0.362, 18.371], [-5.238, 0.342, 18.302], [-3.163, 2.757, 18.33], [-7.886, 2.559, 18.379], [-10.143, 0.394, 20.532], [-7.502, 2.587, 20.536], [-3.155, 2.367, 20.526], [-0.843, 0.455, 20.536], [-5.478, 0.454, 20.543], [-1.059, 2.65, 20.52], [-9.822, -1.787, 20.535], [-5.254, 2.653, 20.541], [-3.161, 0.25, 20.564], [-7.831, 0.404, 20.542], [-10.174, -1.802, 22.671], [-7.475, 0.376, 22.674], [-3.155, 0.737, 22.64], [-0.821, 2.53, 22.705], [-5.498, 2.519, 22.723], [-1.078, 0.345, 22.779], [-9.766, 0.376, 22.695], [-5.232, 0.328, 22.783], [-3.154, 2.774, 22.717], [-7.892, 2.555, 22.693]]}}], "notes_on_the_results": {"notes": ["at this strain the contact's ideal crystal is unstable, and distorts in the cell as it does in the bulk; the interface energy is rough, since a thin film needn't distort just as that bulk does, and each 0.03 eV an atom between them is worth about 0.3 J/m², or 5% of the interface energy", "the search could add or remove atoms at the chemical potentials given, as if from a reservoir, and the interface energy includes what that gained; had the two crystals been their only source, with pure elements left over, the same cells would give −5.94 J/m², or less if those elements reacted in turn"]}, "run_times": ["structure search with the learned potential PET-MAD, 4 runs (97 to 312 atoms): 1,182 to 2,408 s each on 16 vCPUs (AMD EPYC).", "r²SCAN relaxation in our DFT code, 2 runs (156 to 284 atoms): 299 to 1,597 s each on 16 vCPUs (AMD EPYC).", "r²SCAN single point in our DFT code, 2 runs (156 to 284 atoms): 348 to 617 s each on 16 vCPUs (AMD EPYC).", "relaxation of the strained bulk contact with the learned potential PET-MAD, 2 runs (2 atoms): 10 s each on 4 vCPUs (AMD EPYC).", "relaxations of a shaken bulk supercell with the learned potential PET-MAD, 2 runs (24 to 40 atoms): 39 s each on 16 vCPUs (AMD EPYC).", "r²SCAN relaxation of a bulk supercell of the contact in our DFT code, 2 runs (24 to 40 atoms): 87 to 175 s each on 16 vCPUs (AMD EPYC, Intel Xeon).", "r²SCAN single point of a bulk supercell of the contact in our DFT code, 4 runs (24 to 40 atoms): 38 to 73 s each on 16 vCPUs (AMD EPYC, Intel Xeon).", "r²SCAN single points of the bulk references in our DFT code (2 atoms): 4 s on 16 vCPUs (AMD EPYC)."]}